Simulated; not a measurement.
{"formula": "La2Zn4GaSi3", "space_group": "P-4m2", "property": "optical response and colour of a metal", "method": {"name": "r²SCAN", "program": "dft", "known_error": "In our tests on 21 metals, its reflectance near 633 nm missed the measured one by 4 percentage points in the median, but by 19 to 28 in copper, TiN and AuAl₂, and in an earlier test by 38 in VN."}, "notes": ["The spectrum is that of independent particles, without local fields or spin–orbit coupling. The free electrons' damping isn't calculated, but taken as 0.1 eV. The transitions between bands are smeared by 0.1 eV, and their lifetimes, which would smooth peaks and dips, are left out.", "A reflectance is a flat surface's at normal incidence, and the colour is that of its mirror reflection in daylight. They and ε are means over polarisations. The film is free-standing and has that mean ε, and the sunlight is AM1.5G. The sphere is far smaller than the wavelength, and a value for a range is a mean over photon energy. The dip is the lowest clear local minimum from 390 to 750 nm, and its place is only rough.", "r²SCAN misplaces the f levels of La, so the transitions from or to them are unreliable.", "The lowest plasmon is taken as the first energy at which ε₁ rises through zero with an ε₂ under 2, or under 5 if that zero is sharp. The strongest peak of energy loss can lie far higher. Over 8 eV ε₁ often grazes zero, so the plasmon can be many eV wide, and another zero could have counted. Its energy hasn't been tested against measurement."], "values": {"unscreened_plasma_energy_of_free_electrons_eV": 4.06, "least_unscreened_plasma_energy_over_polarisations_eV": 2.49, "polarisation_of_plasmon_and_onset": "across c", "lowest_plasmon_eV": 14.1, "interband_onset_eV": null, "reflectance_percent": {"450 nm": 57, "550 nm": 57, "633 nm": 56, "650 nm": 56}, "permittivity_at_633_nm": {"ε1": 2.9, "ε2": 26}, "dip_in_reflectance": {"wavelength_nm": 400, "reflectance_percent": 55}, "interband_ε2": {"0.5 eV": 40, "0.75 eV": 39, "1 eV": 39, "1.25 eV": 31, "1.5 eV": 27, "2 eV": 26, "3 eV": 19, "5 eV": 7.5}, "colour_CIELAB": {"L*": 80, "a*": 1, "b*": 0, "C*": 1}, "sunlight_absorbed_by_an_opaque_piece_percent": 41, "daylight_through_a_10_nm_film_percent": 18, "width_of_hyperbolic_range_eV": 0.0, "absorption_of_a_small_sphere_in_water_um2_per_um3": {"400 to 700 nm": 12, "700 to 1350 nm": 4.4}, "mean_interband_ε2_from_800_to_2500_nm": 35}, "structure": {"cell": {"a": 4.303, "c": 10.185}, "sites": [["La", "2g", 0, 0.5, 0.252], ["Zn", "1a", 0, 0, 0], ["Zn", "1b", 0.5, 0.5, 0], ["Zn", "2g", 0, 0.5, 0.63], ["Ga", "1c", 0.5, 0.5, 0.5], ["Si", "1d", 0, 0, 0.5], ["Si", "2g", 0, 0.5, 0.8673]], "relaxed_in": "r²SCAN", "starting_structure": "a calculated one from the Alexandria database"}, "ground_state": {"method": "r²SCAN", "program": "dft", "energy_above_hull_meV_per_atom": 25, "magnetic_order": "none"}, "notes_on_the_results": {"notes": ["The free electrons' plasma energy is 4.06 eV (4.7 across c and 2.5 along c). The plasmon is given for light polarised across c, where the crystal conducts best. That polarisation's ε₁ first rises through zero at 1.56 eV, but with an ε₂ of 27 that is too damped to count as a plasmon. The lowest zero that is sharp, or has little loss, is the plasmon at 14.10 eV.", "For light polarised across c, the ε₂ of the transitions between bands is already over 1 at 0.3 eV, the lowest energy that is looked at, so no onset is given. A clear window, in which it stays under 1 just above the plasmon, is looked for only where the plasmon lies under 5 eV.", "The absorption of a small sphere of it in water has no strong, clear peak between 0.5 and 5 eV, but rises to 69 μm² per μm³ by 5 eV. The sphere's plasmon needs ε₁ near −3.5 and a small ε₂.", "From 0.36 eV to 1.55 eV, ε₁ is negative for one polarisation and positive for another, and that is the widest of several such stretches. But to count as hyperbolic it has to be larger in size than ε₂ in both, and no such range is 0.05 eV wide. Within that stretch it comes nearest at 0.53 eV, where ε is −41 + 61i across c and 21 + 32i along c."]}, "run_times": {"this_property": ["r²SCAN single point with independent-particle optics (10 atoms, 294 k-points, 147-point k-mesh for the optics, 128 bands, k·p interpolation between the k-points): 61 s on 4 vCPUs (AMD EPYC)."]}}